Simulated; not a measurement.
{"title": "On bare MnO(100), Zn(CH₃)₂ converts the oxide: one Mn atom leaves with CH₃ ligands, and the rest of the reagent stays", "sort": "conversion", "process": "A model of a step in thermal atomic layer etching. Materials and reagents are varied systematically, so this pair needn't be a known or workable etch.", "surface": "bare MnO(100). The reacting atom is one of the top Mn atoms, chosen for its low coordination. It starts with 5 O as neighbours.", "notation": "Each energy is that of its equation's right side less the left, so it's negative where energy is released. What isn't in square brackets is a gas.", "series": [{"series": "On oxides, Zn(CH₃)₂ converts the oxide: a metal atom leaves with CH₃ ligands, and the rest of the reagent stays", "what_changes": "the surface", "here": "bare MnO(100)"}, {"series": "On the (100) face of a rock-salt oxide, Zn(CH₃)₂ converts the oxide: a metal atom leaves with CH₃ ligands, and the rest of the reagent stays", "what_changes": "the compound", "here": "MnO"}, {"series": "On bare MnO(100), a reagent converts the oxide: one Mn atom leaves with CH₃ ligands, and the rest of the reagent stays", "what_changes": "the reagent", "here": "Zn(CH₃)₂"}], "method": {"slab": "The slab was cut from the crystal, at r²SCAN+rVV10's lattice, as a stoichiometric and nonpolar one whose ending the learned potential PET-MAD chose. Both its sides were relaxed in r²SCAN+rVV10 before its lowest atoms were held. Its ions start in high spin, in an antiferromagnetic order. The searches for lower electronic states keep that order, and no Hubbard U is used. For this record DFT relaxed all but the 28 held atoms of the slab's 112 (Mn₅₆O₅₆), in a periodic cell of 11.26 by 12.70 Å at 109° (1.35 nm²) that is 27.5 Å high.", "dft": "Plane-wave PAW DFT in our DFT code, with a cutoff of 570 eV (around which the plane waves fade out), a 2×2 mesh of k-points shifted from Γ by 0.5 and 0.5 of a step, Gaussian smearing of 0.02 eV and a dipole correction. Each gas is one molecule in a box, at the same cutoff. Structures were converged on r²SCAN+rVV10's own forces, to 0.03 eV/Å unless a doubt says otherwise, by our optimiser, in which a learned potential only chooses the next point. Each energy is then a single point with a search for lower electronic states, magnetic ones included. The values in HSE06-D3(BJ), rev-vdW-DF2, RPBE and ωB97M-V are such single points on r²SCAN+rVV10's structures, and not those methods' own minima or saddles. RPBE has no dispersion term, so can put a state that dispersion binds, as it does a large adsorbed molecule, far too high.", "search": "Each changed surface was searched with the potential PET-MAD-S 1.6, learned from r²SCAN without spin, with D3(BJ) added, in 432 relaxations from random starts, short hot dynamics, ligands placed anew and hops of anions. That potential was shown Mg in place of Mn. The lowest forms were then annealed and ranked again by a second learned potential, for further starts. Only forms in which every ligand is whole and bonded to some metal atom or the new centre, and no other metal atom has moved by over 1.6 Å, were counted. Those counts include a deeper search, from new starts and with more moves of anions, for the surface with 1 Zn in place of its Mn atom. Molecules' shapes and spins were searched with the learned potential OrbMol-v2. DFT relaxed the lowest one or few of each, and its own lowest is given. A lower form may exist."}, "known_errors": ["This sort of step hasn't been checked against measurements on surfaces.", "A search with twice the effort and another seed led DFT to a form of one of the changed surfaces over 0.1 eV lower in 11 of 46 repeated cases (by up to 1.33 eV). Those repeats were made without any deeper search. On halides, slabs with 1.5 to 2.1 times the atoms changed 12 cases' energies by 0.076 eV on average (2.1% of their mean size), and by at most 0.22. VASP, on the same structures and where it found the same total moments, changed 26 cases' energies by 0.035 eV on average (1.3% of their mean size), and by at most 0.18. A finer k-mesh changed 24 cases' energies by 0.007 eV on average (0.2% of their mean size), and by at most 0.08.", "With two or more ligands on the atom, one search alone can miss a far lower form. ", "Molecules and crystals passed our check of the changes between like cases, against measured or tabulated enthalpies, which include the vibrations that these energies lack. r²SCAN+rVV10's mean errors, with their shares of the enthalpies' mean size, were 0.17 eV (5%) for 19 sublimations of halides, 0.10 eV (9%) for 13 gaseous dimers and adducts, 0.31 eV (33%) for 9 gas reactions that each exchange two to four F for Cl (half of it from InF₃ alone) and 0.33 eV (35%) for 4 reactions that form gaseous acetylacetonates. In the first two groups its values mostly lie above the enthalpies. On r²SCAN+rVV10's structures the four shares were 4, 8, 50 and 52% in HSE06-D3(BJ); 11, 10, 39 and 46% in rev-vdW-DF2; 43, 42, 41 and 53% in RPBE; 4, 5, 35 and 24% in ωB97M-V.", "Energies are electronic ones, extrapolated to no smearing, with no zero-point, thermal or entropy terms and no spin–orbit coupling. They hold for this slab and coverage, and the slab's size wasn't varied for this case.", "These are differences between minima. No barrier was calculated, nor any decomposition of the ligands, and each gas is the one written molecule, though some would condense or form larger ones.", "A conversion counts from the free reagent and the bare surface, so it includes the binding of all that stays. The merely adsorbed reagent may lie far lower, so a negative value doesn't show that the oxide is etched."], "values": [{"quantity": "energy of the conversion", "definition": "[the starting surface] + Zn(CH₃)₂ → [the surface with 1 Zn in place of its Mn atom] + Mn(CH₃)₂", "eV": {"r²SCAN+rVV10": 2.16, "HSE06-D3(BJ)": 2.18, "rev-vdW-DF2": 2.32, "RPBE": 2.13, "ωB97M-V": 2.23}, "agreement": "The 4 methods with dispersion agree on the sign, and span 0.16 eV, or 7% of r²SCAN+rVV10's value. RPBE, without dispersion, has the same sign as r²SCAN+rVV10."}], "notes": ["HSE06-D3(BJ)'s values are less sure, since the program warned of the starting surface and the surface with 1 Zn in place of its Mn atom (dispersion reference change).", "D3's coefficients for Mn switch near these structures, by a step of about 0.29 eV for each such atom, so HSE06-D3(BJ)'s values, and any that build on them, are less sure."], "states": {"about": "All of these are r²SCAN+rVV10's, unless a key names another method. An atom's number is its place in the cell, and a bonded neighbour is any atom within about 1.3 times the sum of the covalent radii. Atoms' moments are Hirshfeld's. A slab's gap and edges are those of the whole thin slab at its k-points, surface states and underside included, so they aren't the material's own. Those points omit Γ, so they can overstate even the slab's gap, and serve only to compare states. Where a molecule has no bound empty level, its LUMO is a state of its box. The dipole is the whole cell's, and is positive where its positive end is on top. Numbers differ from state to state. Positions are those of the reacting atom, its ligands and their bonded neighbours, or of the atoms around a vacancy, with the vacuum along +z.", "each": [{"state": "the starting surface", "formula": "Mn₅₆O₅₆", "bonded_neighbours_Å": {"Mn49": "O70 2.17, O92 2.19, O91 2.19, O96 2.21, O93 2.21"}, "bonds_that_tie_it_to_the_surface_Å": {"Mn49": [2.17, 2.19, 2.19, 2.21, 2.21]}, "bader_charges_e": {"Mn49": 1.43}, "moments_muB": {"cell": 0.0, "Mn49": 4.49, "sizes on the other Mn": "4.37 to 4.49"}, "gap_eV": {"r²SCAN+rVV10": 1.72, "HSE06-D3(BJ)": 2.97}, "band_edges_from_the_vacuum_eV": {"r²SCAN+rVV10": {"highest_filled": -3.93, "lowest_empty": -2.21}, "HSE06-D3(BJ)": {"highest_filled": -4.72, "lowest_empty": -1.75}}, "dipole_e_Å": 0.01, "positions_Å": "Mn49 -0.58 6.64 12.54; O70 -0.63 6.71 10.37; O91 1.57 6.23 12.56; O92 -1.07 4.51 12.56; O93 -2.75 7.09 12.56; O96 -0.12 8.81 12.56"}, {"state": "Zn(CH₃)₂", "formula": "ZnC₂H₆", "bonded_neighbours_Å": {"Zn1": "C2 1.91, C6 1.91"}, "bader_charges_e": {"Zn1": 0.8, "C6": -0.37}}, {"state": "the surface with 1 Zn in place of its Mn atom", "formula": "Mn₅₅ZnO₅₆", "other_starts_relaxed_by_dft_lie_higher_by_eV": [0.0, 0.0, 2.31], "bonded_neighbours_Å": {"Zn112": "O69 2.11, O91 2.15, O90 2.15, O95 2.16, O92 2.17"}, "bonds_that_tie_it_to_the_surface_Å": {"Zn112": [2.11, 2.15, 2.15, 2.16, 2.17]}, "bader_charges_e": {"Zn112": 1.27}, "moments_muB": {"cell": -5.0, "Zn112": -0.04, "sizes on the other Mn": "4.36 to 4.51"}, "gap_eV": {"r²SCAN+rVV10": 1.64, "HSE06-D3(BJ)": 2.9}, "band_edges_from_the_vacuum_eV": {"r²SCAN+rVV10": {"highest_filled": -3.94, "lowest_empty": -2.31}, "HSE06-D3(BJ)": {"highest_filled": -4.74, "lowest_empty": -1.85}}, "dipole_e_Å": -0.02, "positions_Å": "O69 -0.63 6.71 10.36; O90 1.51 6.24 12.54; O91 -1.05 4.56 12.54; O92 -2.72 7.09 12.55; O95 -0.14 8.78 12.56; Zn112 -0.59 6.66 12.47"}, {"state": "Mn(CH₃)₂", "formula": "MnC₂H₆", "bonded_neighbours_Å": {"Mn1": "C6 2.06, C2 2.06"}, "bader_charges_e": {"Mn1": 1.16, "C2": -0.5, "C6": -0.5}, "moments_muB": {"molecule": 5.0, "Mn1": 4.91}, "homo_lumo_gap_eV": {"r²SCAN+rVV10": 3.08, "HSE06-D3(BJ)": 3.86}, "positions_Å": "Mn1 7.82 8.92 8.01; C2 8.49 10.68 8.84; H3 8.00 10.90 9.80; H4 9.56 10.67 9.04; H5 8.30 11.55 8.19; C6 7.18 7.16 7.18; H7 8.00 6.45 7.03; H8 6.44 6.65 7.80; H9 6.71 7.30 6.20"}]}, "run_times": ["r²SCAN+rVV10 relaxation in our DFT code, with the learned potential PET-MAD choosing the steps, 5 runs (112 atoms): 823 to 1,538 s each on 16 vCPUs (AMD EPYC).", "r²SCAN+rVV10 single point in our DFT code, with a search for lower electronic states, 5 runs (112 atoms): 532 to 634 s each on 16 vCPUs (AMD EPYC).", "search for low forms with the learned potential PET-MAD and D3(BJ), 4 runs (112 to 113 atoms): 1,185 to 2,739 s each on 16 vCPUs (AMD EPYC, Intel Xeon).", "search for low forms with the learned potential PET-MAD and D3(BJ) (112 atoms): 2,077 s on 32 vCPUs (AMD EPYC).", "rev-vdW-DF2 single point in our DFT code, with a search for lower electronic states, 2 runs (112 atoms): 159 to 168 s each on 16 vCPUs (AMD EPYC).", "RPBE single point in our DFT code, with a search for lower electronic states, 2 runs (112 atoms): 161 to 167 s each on 16 vCPUs (AMD EPYC).", "HSE06-D3(BJ) single point in our DFT code, with a search for lower electronic states, 2 runs (112 atoms): 54 to 60 s each on one H200.", "ωB97M-V single point in our DFT code, with a search for lower electronic states (112 atoms): 181 s on one H100.", "search for a molecule's low forms with the learned potential OrbMol-v2, 2 runs (9 atoms): 13 to 76 s each on 8 vCPUs (AMD EPYC, Intel Xeon).", "r²SCAN+rVV10 relaxation of a molecule in our DFT code, with the learned potential OrbMol-v2 choosing the steps, 2 runs (9 atoms): 20 to 61 s each on 16 vCPUs (AMD EPYC).", "r²SCAN+rVV10 single point of a molecule in our DFT code, with a search for lower electronic states, 2 runs (9 atoms): 43 to 81 s each on 8 vCPUs (AMD EPYC).", "rev-vdW-DF2 single point of a molecule in our DFT code, with a search for lower electronic states, 2 runs (9 atoms): 28 to 37 s each on 8 vCPUs (AMD EPYC).", "RPBE single point of a molecule in our DFT code, with a search for lower electronic states, 2 runs (9 atoms): 15 to 18 s each on 8 vCPUs (AMD EPYC).", "HSE06-D3(BJ) single point of a molecule in our DFT code, with a search for lower electronic states (9 atoms): 36 s on 8 vCPUs (AMD EPYC).", "a run of our DFT code that needed more memory (9 atoms): 50 s on 8 vCPUs (AMD EPYC).", "ωB97M-V single point of a molecule in our DFT code, with a search for lower electronic states, 2 runs (9 atoms): 18 to 26 s each on one H200.", "anneals by molecular dynamics, and relaxations with a learned potential, and not DFT (112 atoms): 101 s on one shared H100.", "ωB97M-V single point in our DFT code, with a search for lower electronic states (112 atoms): 186 s on one H200.", "HSE06-D3(BJ) single point of a molecule in our DFT code, with a search for lower electronic states (9 atoms): 15 s on one H200."]}